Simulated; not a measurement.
{"material": "amorphous Al₀.₇Ca₀.₃O₁.₃₅ on SiGe₃", "family": "amorphous insulators on silicon, germanium and other cubic channels", "design": {"channel": "SiGe3", "host": "Al", "guest": "Ca", "share": 0.3, "nitrogen": 0}, "what": "one periodic stack of amorphous Al₀.₇Ca₀.₃O₁.₃₅ and SiGe₃(001), with two interfaces", "formula": "Al42Ca18Ge64O97Si24", "method": "A stack is periodic, with two abrupt interfaces on SiGe₃(001), and has no native oxide, interlayer, hydrogen or fixed charge. The insulator has just enough extra anions to take the electrons of the faces' cut bonds. The channel is an unstrained, ordered cell of eight atoms, and not a random alloy. The insulator was melted and quenched between the faces by the learned potential PET-MAD, with every mass set to 25 u, under restraints that keep the channel whole, its back bonds free of anions, the anions apart and the film unpolarised. Then r²SCAN relaxed it for up to about eight steps at one k-point, with the channel's inner planes held, and lined up the two sides by the potentials at their atoms. The insulator's edges are medians over 6 cells of the glass alone, which PET-MAD quenched and r²SCAN relaxed. They are from PBE0 with 1/ε∞ of exact exchange, in one snapshot of PET-MAD's zero-point and 300 K vibrations. The channel's edges are HSE06's at r²SCAN's lattice, with the valence edge raised as spin–orbit coupling raises r²SCAN's. The code is our DFT code, but for the channel's lattice and spin–orbit shift and the glass's ε∞, which are VASP's.", "check_against_measurements": {"summary": "This method failed its check, against internal photoemission from one group on 12 channels and photoemission from seven groups on silicon. Between channels, a change in the insulator's conduction edge over the channel's valence edge was 0.68 eV off (root mean square), where 0.5 was allowed and predicting no change gives 0.70. A change of insulator was 0.69 eV off for electrons, against 0.64, and 0.87 for holes, against 0.92. Without silica, both were about twice as far off as predicting no change. Against internal photoemission, the conduction edges of insulators other than silica lay 0.5 eV too low on silicon, on average, and 0.5 eV too high on germanium. Barriers for holes were 0.7 eV too high on average, and Al₂O₃'s and HfO₂'s on silicon 0.9 to 2.3 eV too high. Nine of the alloy channels weren't compared, SiGe among them. The channel's gap, which the barrier for electrons subtracts, is unchecked, as are the density, the permittivity and the bonds.", "properties": {}}, "caveats": ["The potential feels no long-range field, and it sets where the ions near the interface end up, and so the interface's dipole. Melting eight pairs again in r²SCAN moved their mean barriers by up to 0.7 eV, and the standard errors leave that out.", "A stack has a gap if r²SCAN gives it over 0.3 eV at its one k-point. The others are averaged in, and the mean is unsound if they are the majority.", "By our own rule, a cell is partly crystallised if its cations' strongest Bragg peak is over half a perfect crystal's. Glassy ones have 0.15 to 0.4 of it, and some lie between.", "The hybrid's gaps of these glasses can miss those of real films by about 2 eV either way. Silica's is 9.9 eV against a measured 8.9 (Afanas'ev and Stesmans, 2000)."], "this_stack": {"electron_barrier_ev": 2.571, "hole_barrier_ev": 3.484, "r2scan_gap_at_one_k_point_ev": 1.163}, "mean_of_all_stacks": {"electron_barrier_ev": 2.536, "hole_barrier_ev": 3.516, "percent_with_a_gap": 80.0}, "partly_crystallised": false, "strongest_bragg_peak_of_the_cations": 0.163, "mean_atom_of_the_channel_faces": {"bonds_to_insulator_anions": 2.0, "bonds_to_insulator_cations": 0.0, "bonds_along_the_face": 0.0, "share_with_under_four_bonds": 0.0}, "largest_force_left_ev_angstrom": 0.091, "quench_ps": 13.8, "structure_from_learned_potential": {"lattice_angstrom": [[11.229, 0.0, 0.0], [0.0, 11.229, 0.0], [0.0, 0.0, 32.425]], "sites_fractional": [["Ge", 0.04, 0.0342, 0.4291], ["Ge", 0.2469, 0.2503, 0.4319], ["Ge", 0.9855, 0.4725, 0.4357], ["Ge", 0.2516, 0.7827, 0.433], ["Ge", 0.4695, 0.9842, 0.4345], ["Ge", 0.7632, 0.2734, 0.4334], ["Ge", 0.5414, 0.525, 0.4343], ["Ge", 0.728, 0.755, 0.4285], ["Ge", 0.3733, 0.1271, 0.3886], ["Ge", 0.3692, 0.6224, 0.3959], ["Ge", 0.8722, 0.1272, 0.3915], ["Ge", 0.8764, 0.6267, 0.3934], ["Si", 0.1227, 0.3752, 0.3885], ["Si", 0.1332, 0.8892, 0.3843], ["Si", 0.6365, 0.3868, 0.3873], ["Si", 0.6113, 0.8823, 0.3873], ["Si", 0.2558, 0.0062, 0.3438], ["Si", 0.2492, 0.4999, 0.3489], ["Si", 0.7473, 0.9995, 0.3481], ["Si", 0.7574, 0.5067, 0.3461], ["Ge", 0.9995, 0.2493, 0.3466], ["Ge", 0.0019, 0.7531, 0.3483], ["Ge", 0.5052, 0.2554, 0.348], ["Ge", 0.4924, 0.7472, 0.3476], ["Ge", 0.1264, 0.1236, 0.303], ["Ge", 0.3736, 0.3764, 0.303], ["Ge", 0.1264, 0.6236, 0.303], ["Ge", 0.3736, 0.8764, 0.303], ["Ge", 0.6264, 0.1236, 0.303], ["Ge", 0.8736, 0.3764, 0.303], ["Ge", 0.6264, 0.6236, 0.303], ["Ge", 0.8736, 0.8764, 0.303], ["Ge", 0.0014, 0.9986, 0.2588], ["Ge", 0.2486, 0.2514, 0.2588], ["Ge", 0.0014, 0.4986, 0.2588], ["Ge", 0.2486, 0.7514, 0.2588], ["Ge", 0.5014, 0.9986, 0.2588], ["Ge", 0.7486, 0.2514, 0.2588], ["Ge", 0.5014, 0.4986, 0.2588], ["Ge", 0.7486, 0.7514, 0.2588], ["Ge", 0.3736, 0.1236, 0.2155], ["Ge", 0.3736, 0.6236, 0.2155], ["Ge", 0.8736, 0.1236, 0.2155], ["Ge", 0.8736, 0.6236, 0.2155], ["Si", 0.1264, 0.3764, 0.2155], ["Si", 0.1264, 0.8764, 0.2155], ["Si", 0.6264, 0.3764, 0.2155], ["Si", 0.6264, 0.8764, 0.2155], ["Si", 0.2486, 0.9986, 0.1732], ["Si", 0.2486, 0.4986, 0.1732], ["Si", 0.7486, 0.9986, 0.1732], ["Si", 0.7486, 0.4986, 0.1732], ["Ge", 0.0014, 0.2514, 0.1732], ["Ge", 0.0014, 0.7514, 0.1732], ["Ge", 0.5014, 0.2514, 0.1732], ["Ge", 0.5014, 0.7514, 0.1732], ["Ge", 0.1264, 0.1236, 0.1299], ["Ge", 0.3736, 0.3764, 0.1299], ["Ge", 0.1264, 0.6236, 0.1299], ["Ge", 0.3736, 0.8764, 0.1299], ["Ge", 0.6264, 0.1236, 0.1299], ["Ge", 0.8736, 0.3764, 0.1299], ["Ge", 0.6264, 0.6236, 0.1299], ["Ge", 0.8736, 0.8764, 0.1299], ["Ge", 0.9986, 0.0043, 0.0847], ["Ge", 0.2522, 0.2459, 0.0834], ["Ge", 0.006, 0.4971, 0.0871], ["Ge", 0.25, 0.7485, 0.0867], ["Ge", 0.5005, 0.0036, 0.0832], ["Ge", 0.7443, 0.2528, 0.0826], ["Ge", 0.5072, 0.4971, 0.0846], ["Ge", 0.7461, 0.7519, 0.0864], ["Ge", 0.3699, 0.1184, 0.0353], ["Ge", 0.3812, 0.6269, 0.0441], ["Ge", 0.8597, 0.1151, 0.0387], ["Ge", 0.8755, 0.6217, 0.0476], ["Si", 0.1309, 0.3791, 0.043], ["Si", 0.1365, 0.8832, 0.0458], ["Si", 0.6334, 0.3884, 0.0362], ["Si", 0.6341, 0.8825, 0.0423], ["Si", 0.2664, 0.9592, 0.9948], ["Si", 0.2769, 0.4882, 0.0035], ["Si", 0.7704, 0.9615, 0.9924], ["Si", 0.7884, 0.4963, 0.9969], ["Ge", 0.9745, 0.2705, 0.0048], ["Ge", 0.9913, 0.7688, 0.0105], ["Ge", 0.4901, 0.2692, 0.9959], ["Ge", 0.494, 0.7698, 0.0029], ["Ca", 0.1071, 0.7965, 0.6013], ["O", 0.7159, 0.0996, 0.8071], ["O", 0.1595, 0.3868, 0.5575], ["Al", 0.3854, 0.6686, 0.6077], ["O", 0.8739, 0.3688, 0.4567], ["O", 0.2446, 0.5761, 0.8807], ["O", 0.3787, 0.4685, 0.539], ["Al", 0.2957, 0.4221, 0.5816], ["Ca", 0.2068, 0.2061, 0.6805], ["O", 0.8787, 0.3874, 0.9854], ["O", 0.2815, 0.5454, 0.6133], ["Ca", 0.9646, 0.3949, 0.534], ["O", 0.9579, 0.4538, 0.8222], ["Ca", 0.2632, 0.5319, 0.6802], ["O", 0.3185, 0.9969, 0.8747], ["Al", 0.2658, 0.7222, 0.8591], ["O", 0.3821, 0.7221, 0.6589], ["Ca", 0.1798, 0.4214, 0.8337], ["Al", 0.895, 0.1794, 0.7038], ["O", 0.4888, 0.0474, 0.4834], ["Al", 0.1736, 0.9468, 0.9002], ["Al", 0.654, 0.4829, 0.8727], ["O", 0.2329, 0.2193, 0.8243], ["Al", 0.5587, 0.3102, 0.8061], ["Al", 0.653, 0.0215, 0.5868], ["Ca", 0.9224, 0.0468, 0.5864], ["O", 0.9611, 0.8858, 0.7306], ["Ca", 0.4387, 0.6124, 0.9113], ["O", 0.5449, 0.7156, 0.9561], ["O", 0.037, 0.7027, 0.5378], ["O", 0.5261, 0.5999, 0.6003], ["O", 0.6365, 0.6391, 0.8616], ["O", 0.7546, 0.8079, 0.6914], ["Al", 0.0294, 0.9462, 0.6851], ["O", 0.1628, 0.8692, 0.674], ["O", 0.7162, 0.4286, 0.6096], ["Ca", 0.5279, 0.3125, 0.7058], ["O", 0.0479, 0.9209, 0.863], ["Al", 0.9359, 0.8068, 0.8545], ["O", 0.2219, 0.5412, 0.9602], ["O", 0.7833, 0.5842, 0.957], ["Al", 0.3967, 0.0307, 0.7511], ["Al", 0.9976, 0.3321, 0.6399], ["O", 0.3777, 0.8711, 0.9868], ["O", 0.336, 0.2663, 0.8974], ["O", 0.5962, 0.4986, 0.6882], ["O", 0.7558, 0.6056, 0.7809], ["Al", 0.4363, 0.3597, 0.5065], ["Al", 0.2972, 0.81, 0.6917], ["O", 0.0605, 0.4979, 0.481], ["Ca", 0.6251, 0.5807, 0.5353], ["Ca", 0.6864, 0.1124, 0.8917], ["Al", 0.878, 0.7112, 0.5498], ["O", 0.7254, 0.7486, 0.533], ["Al", 0.4881, 0.2987, 0.901], ["O", 0.2498, 0.1343, 0.5385], ["O", 0.4971, 0.668, 0.7764], ["O", 0.971, 0.705, 0.8161], ["Al", 0.9571, 0.0351, 0.8403], ["O", 0.5164, 0.2483, 0.5369], ["O", 0.1908, 0.9765, 0.9542], ["Al", 0.5981, 0.1334, 0.5079], ["Ca", 0.1992, 0.3319, 0.9396], ["O", 0.0309, 0.6973, 0.9626], ["Ca", 0.8473, 0.2686, 0.8045], ["O", 0.4328, 0.9702, 0.7988], ["Al", 0.811, 0.8041, 0.6374], ["O", 0.1433, 0.1431, 0.4559], ["Ca", 0.1978, 0.5918, 0.52], ["Al", 0.143, 0.6335, 0.9227], ["Al", 0.1184, 0.0783, 0.5144], ["O", 0.1818, 0.7804, 0.9016], ["O", 0.6324, 0.6464, 0.4538], ["O", 0.9125, 0.2967, 0.7396], ["O", 0.6807, 0.0128, 0.5311], ["O", 0.1355, 0.1106, 0.8932], ["O", 0.6906, 0.2072, 0.4741], ["O", 0.0325, 0.9737, 0.479], ["O", 0.0282, 0.1024, 0.6942], ["O", 0.9581, 0.4456, 0.608], ["O", 0.2553, 0.1061, 0.7461], ["Al", 0.4743, 0.2116, 0.592], ["O", 0.5658, 0.2585, 0.6346], ["Al", 0.1636, 0.2323, 0.5704], ["O", 0.9084, 0.7087, 0.6044], ["O", 0.4989, 0.0561, 0.586], ["O", 0.5409, 0.2251, 0.9461], ["O", 0.6932, 0.8881, 0.7659], ["O", 0.3319, 0.2777, 0.6008], ["O", 0.8778, 0.864, 0.9885], ["Al", 0.308, 0.3659, 0.7567], ["O", 0.4111, 0.7727, 0.8677], ["O", 0.8915, 0.1389, 0.876], ["O", 0.7145, 0.9874, 0.9482], ["Al", 0.4392, 0.9179, 0.8482], ["O", 0.6665, 0.2818, 0.7659], ["O", 0.2427, 0.7343, 0.8072], ["O", 0.0515, 0.3391, 0.8877], ["O", 0.2615, 0.6921, 0.7276], ["O", 0.7495, 0.6277, 0.642], ["O", 0.0918, 0.2195, 0.6198], ["O", 0.906, 0.8803, 0.5363], ["O", 0.8308, 0.5542, 0.5492], ["Ca", 0.0894, 0.7573, 0.7612], ["O", 0.9443, 0.9108, 0.6413], ["Al", 0.1537, 0.17, 0.7813], ["O", 0.9781, 0.5484, 0.7451], ["O", 0.3131, 0.7637, 0.5731], ["Ca", 0.7704, 0.5821, 0.7101], ["Al", 0.6974, 0.9481, 0.8155], ["Al", 0.9032, 0.6548, 0.9327], ["Al", 0.8414, 0.5462, 0.6043], ["Al", 0.6643, 0.1254, 0.7558], ["O", 0.5275, 0.1039, 0.7325], ["O", 0.3305, 0.3601, 0.7036], ["Al", 0.3383, 0.6514, 0.7742], ["O", 0.1471, 0.3252, 0.7616], ["O", 0.7455, 0.1505, 0.5928], ["O", 0.8553, 0.262, 0.6576], ["O", 0.7856, 0.0754, 0.7221], ["O", 0.2907, 0.5042, 0.781], ["Al", 0.9066, 0.5785, 0.7937], ["O", 0.3345, 0.3204, 0.4682], ["Al", 0.6203, 0.5343, 0.6366], ["O", 0.8441, 0.9213, 0.8338], ["O", 0.1659, 0.7596, 0.4773], ["O", 0.781, 0.8689, 0.4605], ["Ca", 0.6632, 0.7995, 0.9076], ["Al", 0.6153, 0.6077, 0.8065], ["O", 0.0141, 0.1184, 0.7997], ["O", 0.3902, 0.9074, 0.717], ["O", 0.0328, 0.2171, 0.9577], ["O", 0.1351, 0.9381, 0.5458], ["O", 0.025, 0.1794, 0.5412], ["Al", 0.2724, 0.1486, 0.8687], ["O", 0.0795, 0.3892, 0.6826], ["O", 0.3639, 0.3791, 0.9846], ["Al", 0.7205, 0.2754, 0.6236], ["O", 0.8589, 0.7607, 0.8981], ["Al", 0.7621, 0.8869, 0.5138], ["O", 0.4314, 0.3027, 0.7777], ["Al", 0.9404, 0.4452, 0.8763], ["Al", 0.8066, 0.9116, 0.7282], ["Ca", 0.556, 0.7998, 0.7216], ["O", 0.5359, 0.4454, 0.9057], ["Al", 0.0103, 0.1958, 0.9045], ["O", 0.0035, 0.5657, 0.9038], ["Al", 0.055, 0.8419, 0.5118], ["O", 0.3659, 0.876, 0.4542], ["Ca", 0.3507, 0.9518, 0.5445], ["O", 0.791, 0.4162, 0.8815], ["O", 0.5998, 0.4549, 0.8212], ["Al", 0.0279, 0.3994, 0.7337], ["O", 0.5614, 0.2424, 0.8571], ["O", 0.5449, 0.4496, 0.4818], ["O", 0.7211, 0.9027, 0.6093], ["O", 0.5997, 0.9354, 0.8591]]}, "structure_after_r2scan": {"lattice_angstrom": [[11.229, 0.0, 0.0], [0.0, 11.229, 0.0], [0.0, 0.0, 32.425]], "sites_fractional": [["Ge", 0.0371, 0.0284, 0.4282], ["Ge", 0.2437, 0.2435, 0.4305], ["Ge", 0.9888, 0.4713, 0.4347], ["Ge", 0.2524, 0.7821, 0.4326], ["Ge", 0.4704, 0.9807, 0.4322], ["Ge", 0.765, 0.2724, 0.4339], ["Ge", 0.5392, 0.5217, 0.433], ["Ge", 0.7262, 0.7498, 0.4278], ["Ge", 0.372, 0.1236, 0.3876], ["Ge", 0.3668, 0.6201, 0.3962], ["Ge", 0.8709, 0.1249, 0.392], ["Ge", 0.8769, 0.6245, 0.3939], ["Si", 0.1229, 0.3727, 0.3881], ["Si", 0.1334, 0.8867, 0.384], ["Si", 0.637, 0.3842, 0.3874], ["Si", 0.6128, 0.878, 0.3865], ["Si", 0.2542, 0.0044, 0.3429], ["Si", 0.2484, 0.4986, 0.3482], ["Si", 0.7471, 0.9986, 0.3475], ["Si", 0.7573, 0.5055, 0.346], ["Ge", 0.9986, 0.2473, 0.3463], ["Ge", 0.0007, 0.7513, 0.3478], ["Ge", 0.5049, 0.2543, 0.3475], ["Ge", 0.4911, 0.7454, 0.3473], ["Ge", 0.1264, 0.1236, 0.303], ["Ge", 0.3736, 0.3764, 0.303], ["Ge", 0.1264, 0.6236, 0.303], ["Ge", 0.3736, 0.8764, 0.303], ["Ge", 0.6264, 0.1236, 0.303], ["Ge", 0.8736, 0.3764, 0.303], ["Ge", 0.6264, 0.6236, 0.303], ["Ge", 0.8736, 0.8764, 0.303], ["Ge", 0.0014, 0.9986, 0.2588], ["Ge", 0.2486, 0.2514, 0.2588], ["Ge", 0.0014, 0.4986, 0.2588], ["Ge", 0.2486, 0.7514, 0.2588], ["Ge", 0.5014, 0.9986, 0.2588], ["Ge", 0.7486, 0.2514, 0.2588], ["Ge", 0.5014, 0.4986, 0.2588], ["Ge", 0.7486, 0.7514, 0.2588], ["Ge", 0.3736, 0.1236, 0.2155], ["Ge", 0.3736, 0.6236, 0.2155], ["Ge", 0.8736, 0.1236, 0.2155], ["Ge", 0.8736, 0.6236, 0.2155], ["Si", 0.1264, 0.3764, 0.2155], ["Si", 0.1264, 0.8764, 0.2155], ["Si", 0.6264, 0.3764, 0.2155], ["Si", 0.6264, 0.8764, 0.2155], ["Si", 0.2486, 0.9986, 0.1732], ["Si", 0.2486, 0.4986, 0.1732], ["Si", 0.7486, 0.9986, 0.1732], ["Si", 0.7486, 0.4986, 0.1732], ["Ge", 0.0014, 0.2514, 0.1732], ["Ge", 0.0014, 0.7514, 0.1732], ["Ge", 0.5014, 0.2514, 0.1732], ["Ge", 0.5014, 0.7514, 0.1732], ["Ge", 0.1264, 0.1236, 0.1299], ["Ge", 0.3736, 0.3764, 0.1299], ["Ge", 0.1264, 0.6236, 0.1299], ["Ge", 0.3736, 0.8764, 0.1299], ["Ge", 0.6264, 0.1236, 0.1299], ["Ge", 0.8736, 0.3764, 0.1299], ["Ge", 0.6264, 0.6236, 0.1299], ["Ge", 0.8736, 0.8764, 0.1299], ["Ge", 0.9977, 0.0034, 0.0847], ["Ge", 0.2516, 0.2458, 0.0838], ["Ge", 0.0047, 0.4979, 0.0876], ["Ge", 0.2487, 0.749, 0.0869], ["Ge", 0.4987, 0.0037, 0.0831], ["Ge", 0.7444, 0.2508, 0.0827], ["Ge", 0.5061, 0.4967, 0.0851], ["Ge", 0.7454, 0.7522, 0.087], ["Ge", 0.3652, 0.1169, 0.0345], ["Ge", 0.3789, 0.6255, 0.0443], ["Ge", 0.8602, 0.1136, 0.0378], ["Ge", 0.8727, 0.6205, 0.0478], ["Si", 0.1295, 0.3789, 0.0434], ["Si", 0.132, 0.8799, 0.0451], ["Si", 0.6296, 0.3846, 0.0366], ["Si", 0.6304, 0.8794, 0.0423], ["Si", 0.2619, 0.9557, 0.9945], ["Si", 0.2743, 0.4866, 0.0039], ["Si", 0.7662, 0.9586, 0.9925], ["Si", 0.7857, 0.4901, 0.9988], ["Ge", 0.978, 0.2686, 0.0051], ["Ge", 0.9866, 0.7659, 0.0097], ["Ge", 0.4843, 0.2682, 0.9958], ["Ge", 0.4907, 0.7674, 0.0024], ["Ca", 0.0947, 0.7864, 0.6007], ["O", 0.7065, 0.0908, 0.8068], ["O", 0.1538, 0.3752, 0.5562], ["Al", 0.3757, 0.6554, 0.6046], ["O", 0.8773, 0.3683, 0.4556], ["O", 0.2327, 0.5641, 0.8808], ["O", 0.3745, 0.4591, 0.5377], ["Al", 0.2898, 0.4107, 0.5795], ["Ca", 0.1964, 0.1955, 0.6799], ["O", 0.8778, 0.3837, 0.9866], ["O", 0.2745, 0.5316, 0.6118], ["Ca", 0.9637, 0.3895, 0.532], ["O", 0.9433, 0.4446, 0.8217], ["Ca", 0.2559, 0.5238, 0.6787], ["O", 0.3106, 0.9882, 0.873], ["Al", 0.2555, 0.7097, 0.8581], ["O", 0.3618, 0.7135, 0.6545], ["Ca", 0.1658, 0.4141, 0.8308], ["Al", 0.8842, 0.1681, 0.7026], ["O", 0.4939, 0.0511, 0.4792], ["Al", 0.1671, 0.9368, 0.8995], ["Al", 0.6431, 0.4756, 0.8725], ["O", 0.2238, 0.2125, 0.8241], ["Al", 0.549, 0.3013, 0.8055], ["Al", 0.6438, 0.0096, 0.5862], ["Ca", 0.9176, 0.0427, 0.5861], ["O", 0.9513, 0.8733, 0.7292], ["Ca", 0.4282, 0.6075, 0.9121], ["O", 0.5376, 0.7141, 0.9549], ["O", 0.0303, 0.6943, 0.5361], ["O", 0.5185, 0.5902, 0.5988], ["O", 0.627, 0.6311, 0.8607], ["O", 0.7428, 0.797, 0.6911], ["Al", 0.0177, 0.9354, 0.6838], ["O", 0.1502, 0.8591, 0.6714], ["O", 0.7083, 0.4188, 0.6079], ["Ca", 0.5181, 0.3025, 0.7045], ["O", 0.0403, 0.9066, 0.8632], ["Al", 0.9264, 0.7959, 0.854], ["O", 0.2201, 0.545, 0.9612], ["O", 0.7762, 0.5775, 0.959], ["Al", 0.3846, 0.0205, 0.7496], ["Al", 0.9892, 0.3202, 0.6386], ["O", 0.3745, 0.869, 0.987], ["O", 0.3253, 0.2559, 0.8983], ["O", 0.5884, 0.4864, 0.6864], ["O", 0.7429, 0.596, 0.7796], ["Al", 0.4338, 0.3521, 0.505], ["Al", 0.2857, 0.8019, 0.6891], ["O", 0.065, 0.4943, 0.4799], ["Ca", 0.621, 0.5718, 0.5342], ["Ca", 0.6782, 0.1058, 0.8917], ["Al", 0.8722, 0.7023, 0.5487], ["O", 0.7209, 0.7396, 0.5313], ["Al", 0.4772, 0.2911, 0.9006], ["O", 0.245, 0.1234, 0.5371], ["O", 0.4853, 0.658, 0.776], ["O", 0.9572, 0.695, 0.815], ["Al", 0.952, 0.026, 0.8426], ["O", 0.5137, 0.2408, 0.5359], ["O", 0.1864, 0.9681, 0.9534], ["Al", 0.6009, 0.1297, 0.5069], ["Ca", 0.1902, 0.3452, 0.9358], ["O", 0.0227, 0.6916, 0.9619], ["Ca", 0.8389, 0.2561, 0.8031], ["O", 0.4211, 0.9499, 0.7957], ["Al", 0.7988, 0.7924, 0.6365], ["O", 0.1391, 0.1366, 0.4545], ["Ca", 0.1997, 0.5935, 0.52], ["Al", 0.1343, 0.6285, 0.9231], ["Al", 0.1129, 0.0689, 0.5136], ["O", 0.1782, 0.771, 0.9018], ["O", 0.6268, 0.6442, 0.4528], ["O", 0.9022, 0.2844, 0.7385], ["O", 0.6744, 0.0038, 0.5304], ["O", 0.1243, 0.0977, 0.8912], ["O", 0.701, 0.208, 0.4768], ["O", 0.0271, 0.9669, 0.4782], ["O", 0.0173, 0.0912, 0.693], ["O", 0.9499, 0.4336, 0.6067], ["O", 0.2452, 0.0987, 0.7461], ["Al", 0.4671, 0.2011, 0.5903], ["O", 0.5574, 0.2489, 0.6331], ["Al", 0.1592, 0.2214, 0.5694], ["O", 0.901, 0.6986, 0.6034], ["O", 0.4898, 0.0454, 0.585], ["O", 0.5327, 0.2217, 0.9462], ["O", 0.6889, 0.878, 0.7666], ["O", 0.3239, 0.2657, 0.5985], ["O", 0.874, 0.862, 0.9881], ["Al", 0.2976, 0.3548, 0.7551], ["O", 0.4007, 0.7616, 0.8656], ["O", 0.8841, 0.1288, 0.8781], ["O", 0.709, 0.9824, 0.9482], ["Al", 0.4295, 0.9069, 0.8462], ["O", 0.6568, 0.2715, 0.7653], ["O", 0.2281, 0.7183, 0.8064], ["O", 0.0419, 0.3297, 0.8851], ["O", 0.2538, 0.6857, 0.7261], ["O", 0.741, 0.6183, 0.6404], ["O", 0.0838, 0.2074, 0.6185], ["O", 0.901, 0.8724, 0.5363], ["O", 0.8254, 0.5453, 0.548], ["Ca", 0.0767, 0.74, 0.7592], ["O", 0.9303, 0.9015, 0.6405], ["Al", 0.1436, 0.1609, 0.7816], ["O", 0.9665, 0.5371, 0.7444], ["O", 0.3067, 0.7436, 0.5669], ["Ca", 0.7564, 0.5773, 0.7091], ["Al", 0.6911, 0.9397, 0.8158], ["Al", 0.8951, 0.6434, 0.9329], ["Al", 0.8343, 0.5356, 0.603], ["Al", 0.6547, 0.1156, 0.7554], ["O", 0.5178, 0.0918, 0.7326], ["O", 0.3202, 0.3486, 0.702], ["Al", 0.3268, 0.6415, 0.7728], ["O", 0.1355, 0.3149, 0.761], ["O", 0.737, 0.1384, 0.5923], ["O", 0.846, 0.2508, 0.6562], ["O", 0.775, 0.0645, 0.7214], ["O", 0.278, 0.4944, 0.7781], ["Al", 0.8926, 0.5682, 0.7927], ["O", 0.3332, 0.3103, 0.4669], ["Al", 0.6122, 0.5239, 0.635], ["O", 0.8353, 0.9145, 0.836], ["O", 0.1648, 0.7583, 0.4766], ["O", 0.778, 0.8637, 0.4601], ["Ca", 0.6568, 0.7932, 0.9063], ["Al", 0.6039, 0.5979, 0.8059], ["O", 0.0052, 0.1088, 0.801], ["O", 0.3776, 0.9025, 0.7133], ["O", 0.0358, 0.2198, 0.9571], ["O", 0.1295, 0.929, 0.5455], ["O", 0.02, 0.1702, 0.5401], ["Al", 0.2626, 0.1403, 0.8685], ["O", 0.0689, 0.3764, 0.6817], ["O", 0.3596, 0.3791, 0.9838], ["Al", 0.7119, 0.2656, 0.6221], ["O", 0.8508, 0.7467, 0.8975], ["Al", 0.7578, 0.8794, 0.5134], ["O", 0.4224, 0.2958, 0.7766], ["Al", 0.9293, 0.4361, 0.8759], ["Al", 0.7975, 0.9008, 0.7274], ["Ca", 0.5443, 0.8011, 0.7249], ["O", 0.5224, 0.4391, 0.9046], ["Al", 0.0053, 0.1886, 0.9049], ["O", 0.9968, 0.5523, 0.9052], ["Al", 0.0499, 0.8344, 0.5109], ["O", 0.3668, 0.8751, 0.4541], ["Ca", 0.3435, 0.9399, 0.5433], ["O", 0.78, 0.4109, 0.8831], ["O", 0.5909, 0.4454, 0.8209], ["Al", 0.0162, 0.3882, 0.7325], ["O", 0.55, 0.2339, 0.8567], ["O", 0.541, 0.4442, 0.4803], ["O", 0.706, 0.8877, 0.6084], ["O", 0.5887, 0.9275, 0.8581]]}, "definitions": "The barrier for holes is the channel's valence edge less the insulator's, and that for electrons is the insulator's conduction edge less the channel's. By our own rule, the glass's valence edge passes over one filled level for every 20 anions, which in oxides usually puts it 0.2 to 0.7 eV under the highest, and with nitrogen can put it further. Its conduction edge passes over up to as many empty levels that are spread over fewer than ten atoms.", "run_times": ["r²SCAN and HSE06 on the channel's crystal in our DFT code (8 atoms): 227 s on 16 vCPUs (AMD EPYC).", "melt, quench and vibrations of the glass with PET-MAD, 6 runs (120 atoms): 1,281 to 2,503 s each on 4 vCPUs (AMD EPYC, Intel Xeon).", "r²SCAN relaxation of the glass in our DFT code, 6 runs (120 atoms): 113 to 518 s each on 16 vCPUs (AMD EPYC, Intel Xeon).", "levels of the glass in our DFT code, once with HSE06 and twice with dielectric-dependent PBE0, 6 runs (120 atoms): 210 to 281 s each on 16 vCPUs (AMD EPYC).", "melt and quench of the insulator on the channel with PET-MAD, 10 runs (245 atoms): 531 to 1,505 s each on 16 vCPUs (AMD EPYC, Intel Xeon).", "r²SCAN relaxation of the stack in our DFT code, 10 runs (245 atoms): 160 to 1,078 s each on 16 vCPUs (AMD EPYC, Intel Xeon)."]}